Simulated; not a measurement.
{"formula": "Sc11Ag4Al9", "space_group": "Cmmm", "property": "optical response and colour of a metal", "method": {"name": "r²SCAN", "program": "dft", "known_error": "In our tests on 21 metals, its reflectance near 633 nm missed the measured one by 4 percentage points in the median, but by 19 to 28 in copper, TiN and AuAl₂, and in an earlier test by 38 in VN."}, "notes": ["The spectrum is that of independent particles, without local fields or spin–orbit coupling. The free electrons' damping isn't calculated, but taken as 0.1 eV. The transitions between bands are smeared by 0.1 eV, and their lifetimes, which would smooth peaks and dips, are left out.", "A reflectance is a flat surface's at normal incidence, and the colour is that of its mirror reflection in daylight. They and ε are means over polarisations. The film is free-standing and has that mean ε, and the sunlight is AM1.5G. The sphere is far smaller than the wavelength, and a value for a range is a mean over photon energy.", "The lowest plasmon is taken as the first energy at which ε₁ rises through zero with an ε₂ under 2, or under 5 if that zero is sharp. The strongest peak of energy loss can lie far higher. Over 8 eV ε₁ often grazes zero, so the plasmon can be many eV wide, and another zero could have counted. Its energy hasn't been tested against measurement."], "structure": {"cell": {"a": 13.602, "b": 20.497, "c": 3.345}, "sites": [["Sc", "2a", 0, 0, 0], ["Sc", "4g", 0.2872, 0, 0], ["Sc", "4i", 0, 0.1607, 0], ["Sc", "4i", 0, 0.3615, 0], ["Sc", "8p", 0.2322, 0.177, 0], ["Ag", "8q", 0.153, 0.3999, 0.5], ["Al", "2c", 0.5, 0, 0.5], ["Al", "8q", 0.1042, 0.2627, 0.5], ["Al", "8q", 0.1388, 0.0731, 0.5]], "relaxed_in": "r²SCAN", "starting_structure": "a guess, made by putting other elements into a known structure and scaling its cell"}, "values": {"unscreened_plasma_energy_of_free_electrons_eV": 2.49, "least_unscreened_plasma_energy_over_polarisations_eV": 1.82, "polarisation_of_plasmon_and_onset": "along c", "lowest_plasmon_eV": 13.68, "interband_onset_eV": null, "reflectance_percent": {"450 nm": 55, "550 nm": 59, "633 nm": 58, "650 nm": 57}, "permittivity_at_633_nm": {"ε1": -1.2, "ε2": 24}, "interband_ε2": {"0.5 eV": 54, "0.75 eV": 39, "1 eV": 33, "1.25 eV": 31, "1.5 eV": 29, "2 eV": 24, "3 eV": 11, "5 eV": 7.7}, "plasmonic_quality_−ε1/ε2_at_633_nm": 0.05, "colour_CIELAB": {"L*": 81, "a*": -2, "b*": 3, "C*": 3}, "sunlight_absorbed_by_an_opaque_piece_percent": 42, "daylight_through_a_10_nm_film_percent": 20, "width_of_hyperbolic_range_eV": 0.0, "absorption_of_a_small_sphere_in_water_um2_per_um3": {"400 to 700 nm": 16, "700 to 1350 nm": 4.6}, "mean_interband_ε2_from_800_to_2500_nm": 35}, "ground_state": {"method": "r²SCAN", "program": "dft", "energy_above_hull_meV_per_atom": 32, "magnetic_order": "none"}, "notes_on_the_results": {"notes": ["The free electrons' plasma energy is 2.49 eV (1.8 along a, 1.8 along b and 3.5 along c). The plasmon is given for light polarised along c, where the crystal conducts best. That polarisation's ε₁ first rises through zero at 1.05 eV, but with an ε₂ of 24 that is too damped to count as a plasmon. The lowest zero that is sharp, or has little loss, is the plasmon at 13.68 eV.", "Up to 8 eV, the mean ε₂ of the transitions between bands has a local peak of 9.5 at 5.5 eV. For light polarised along c, the ε₂ of the transitions between bands is already over 1 at 0.3 eV, the lowest energy that is looked at, so no onset is given. A clear window, in which it stays under 1 just above the plasmon, is looked for only where the plasmon lies under 5 eV.", "At 633 nm, by axis, ε is −1.9 + 24i along a, −2.3 + 24i along b and 0.72 + 25i along c.", "The absorption of a small sphere of it in water has no strong, clear peak between 0.5 and 5 eV, but rises to 54 μm² per μm³ by 5 eV. The sphere's plasmon needs ε₁ near −3.5 and a small ε₂.", "From 0.3 eV, the lowest energy that is looked at, to 1.05 eV, ε₁ is negative for one polarisation and positive for another, and that is the widest of several such stretches. But to count as hyperbolic it has to be larger in size than ε₂ in both, and no such range is 0.05 eV wide. Within that stretch it comes nearest at 0.80 eV, where ε is 9.9 + 37i along a, 10 + 46i along b and −8.6 + 32i along c."]}, "run_times": {"this_property": ["r²SCAN single point with independent-particle optics (24 atoms, 168 k-points, 84-point k-mesh for the optics, 305 bands, k·p interpolation between the k-points): 49 s on 16 vCPUs (AMD EPYC)."]}}